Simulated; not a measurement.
{"formula": "SiO2", "space_group": "Cmcm", "property": "electric field gradients and quadrupole couplings", "method": {"name": "r²SCAN", "program": "dft", "known_error": "In our tests on 74 crystals, 83 quadrupole couplings of various elements lay typically 10% from the measured ones, and within 25% four times in five, though small ones can be far off."}, "notes": ["The gradients are for atoms at rest. Vzz is the tensor's principal value of largest size. A coupling is the size of eQVzz/h, for the isotope's tabulated quadrupole moment Q (Stone, IAEA, INDC(NDS)-0833, 2021). A site's number counts its element's sites in the structure's order.", "The remaining notes are on the crystal's structure and ground state.", "A crystal with this formula and space group has been made, but this one began from another, predicted structure, and needn't have the same arrangement of atoms.", "The gap in r²SCAN is typically 20 to 30% too narrow, by our tests."], "caution": "The crystal's structure or ground state is in some doubt; see the notes after the results.", "structure": {"cell": {"a": 7.504, "b": 16.2, "c": 5.232}, "sites": [["Si", "4c", 0, 0.0569, 0.25], ["Si", "8g", 0.2065, 0.6962, 0.25], ["O", "4a", 0, 0, 0], ["O", "4c", 0, 0.6697, 0.25], ["O", "8d", 0.25, 0.25, 0], ["O", "8g", 0.1763, 0.1134, 0.25]], "relaxed_in": "r²SCAN", "starting_structure": "a calculated one from the Alexandria database"}, "values": {"sites": {"Si1": {"Vzz_1e21_V_per_m2": 0.43, "asymmetry": 0.59}, "Si2": {"Vzz_1e21_V_per_m2": -0.71, "asymmetry": 0.19}, "O1": {"Vzz_1e21_V_per_m2": 10.2, "asymmetry": 0.02, "Vzz_axis": "towards a neighbouring Si", "isotope": "17O", "quadrupole_coupling_size_MHz": 6.33, "highest_NQR_line_MHz": 1.9}, "O2": {"Vzz_1e21_V_per_m2": 9.42, "asymmetry": 0.16, "Vzz_axis": "along a", "isotope": "17O", "quadrupole_coupling_size_MHz": 5.83, "highest_NQR_line_MHz": 1.74}, "O3": {"Vzz_1e21_V_per_m2": 10.0, "asymmetry": 0.05, "Vzz_axis": "towards a neighbouring Si", "isotope": "17O", "quadrupole_coupling_size_MHz": 6.22, "highest_NQR_line_MHz": 1.86}, "O4": {"Vzz_1e21_V_per_m2": 9.79, "asymmetry": 0.07, "Vzz_axis": "towards a neighbouring Si", "isotope": "17O", "quadrupole_coupling_size_MHz": 6.06, "highest_NQR_line_MHz": 1.82}}}, "ground_state": {"method": "r²SCAN", "program": "dft", "energy_above_hull_meV_per_atom": 22, "magnetic_order": "none"}, "notes_on_the_results": {"notes": ["By Löwdin's projections, O1's p orbital along the axis of Vzz holds 1.60 electrons, and the two across it 1.83 each on average; O3's p orbital along the axis of Vzz holds 1.60 electrons, and the two across it 1.83 each on average; O4's p orbital along the axis of Vzz holds 1.59 electrons, and the two across it 1.82 each on average. These counts move charge from anions to cations, so they compare only between sites with like neighbours, and to about 0.03 electron. In our tests such counts followed large changes of a gradient, but not always those of about 10%.", "The remaining notes are on the crystal's structure and ground state.", "The crystal lies 22 meV per atom above another structure of this formula, a measured one (COD 9005017) in space group P3_221."]}, "run_times": {"this_property": ["r²SCAN single point with electric field gradients (18 atoms, 120 k-points): 23 s on 4 vCPUs (Intel Xeon).", "r²SCAN single point (18 atoms, 120 k-points): 35 s on 4 vCPUs (Intel Xeon).", "Together these used 3.9 vCPU-minutes."]}}